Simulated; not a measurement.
{"formula": "Zr4Al3", "space_group": "P6/mmm", "property": "phonon-limited electrical resistivity", "method": {"name": "Harmonic phonons and their coupling to the electrons by linear response in r²SCAN, without spin–orbit coupling, and then the Boltzmann equation, whose result our own script scales to the converged plasma energy", "program": "dft", "known_error": "In our tests it gave 0.35 to 1.6 times the measured resistivities of 37 compounds, and typically 0.85 times."}, "notes": ["The mesh of phonons stands for a supercell 16 Å wide. The electrons' smearing of 0.4 eV, with which the phonons were calculated, can hide a weak charge-density wave. For the sums over the Fermi surface, the phonons and their coupling were interpolated onto a much denser mesh.", "The resistivity that is given without an axis is the inverse of the conductivity's mean over directions, the mean free path is a mean too, and the plasma energy a root mean square.", "In our tests on 20 superconductors, λ in r²SCAN was typically 1.5 times the value inferred from experiment."], "caution": "Some of these results are doubtful; see the notes after them.", "values": {"resistivity_300K_microohm_cm": 23, "resistivity_by_axis_300K_microohm_cm": {"a": 30, "c": 15}, "resistivity_rise_300K_percent_per_K": 0.37, "resistivity_77K_microohm_cm": 3.0, "resistivity_of_8nm_wire_along_best_of_three_axes_300K_microohm_cm": null, "current_weighted_mean_free_path_300K_nm": 8.3, "drude_lifetime_300K_fs": 14, "electronic_thermal_conductivity_by_wiedemann_franz_300K_W_per_m_K": 32, "plasma_energy_eV": 3.9, "plasma_energy_by_axis_eV": {"a": 3.3, "c": 5.0}, "root_mean_square_fermi_speed_1e6_m_per_s": 0.51, "states_of_both_spins_at_fermi_level_per_eV_per_atom": 0.46, "electron_phonon_coupling_lambda": 0.3, "transport_electron_phonon_coupling": 0.32, "phonon_energy_below_which_half_of_the_transport_coupling_lies_meV": 19, "phonon_energy_below_which_half_of_the_resistivity_at_77K_lies_meV": 18}, "measured": ["Measured: resistivity 105.6 μΩ cm (293 K)."], "structure": {"cell": {"a": 5.441, "c": 5.392}, "sites": [["Zr", "2c", "1/3", "2/3", 0], ["Zr", "2e", 0, 0, 0.2391], ["Al", "3g", 0.5, 0, 0.5]], "relaxed_in": "r²SCAN", "starting_structure": "a calculated one from the Materials Project"}, "ground_state": {"method": "r²SCAN", "program": "dft", "energy_above_hull_meV_per_atom": 0, "magnetic_order": "none"}, "notes_on_the_results": {"notes": ["In μΩ cm, the resistivity is 1207 times the transport coupling, λ_tr, over the square of the plasma energy in eV, times 0.94 for how fully 300 K excites the phonons, and times 0.98 for the rest: the current favours the states that scatter least, and the bands change within kT of the Fermi level. The rise with temperature and the value at 77 K are by Ziman's formula, which at 77 K lay 10 to 80% above the full Boltzmann equation in our tests.", "A square wire 8 nm wide along c, the best of three directions at right angles, would have 19.7 μΩ cm, if its walls scatter every electron diffusely. That isn't converged, so it isn't among the values.", "The mean free path isn't scaled to the converged plasma energy, and its convergence with the mesh for the Fermi surface wasn't checked. With an eighth of the points on the mesh for the Fermi surface, the resistivity comes out 8% lower, and changes by up to 13% along single directions, and the wire's differs by 36%. That is usually mostly the coarser mesh's own error, and no error bar. The full mesh's density of states is within 3% of the converged one. The phonons' own mesh wasn't refined. The phonons were calculated directly at none of the wavevectors that would double the primitive cell, so an instability there could be missed."]}, "run_times": {"this_property": ["r²SCAN single point, 2 runs (7 atoms): 6 s (5×5×5 k-mesh) and 9 s (9×9×9 k-mesh) on 4 vCPUs (AMD EPYC).", "r²SCAN relaxation (7 atoms, 7×7×7 k-mesh, 2 steps): 8 s on 4 vCPUs (AMD EPYC).", "r²SCAN DFPT electron–phonon coupling with its ground state, Boltzmann resistivity and Eliashberg equations (7 atoms, 6×6×6 k-mesh, 3×3×3 q-mesh, 16×16×16 fine k- and q-mesh): 59 min on 16 vCPUs (AMD EPYC).", "Together these used 16 vCPU-hours."]}}